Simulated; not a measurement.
{"formula": "NbSbO4", "space_group": "Cm", "property": "spin–orbit splittings at the band edges", "method": {"name": "r²SCAN with spin–orbit coupling", "program": "dft", "known_error": "In our tests on 11 semiconductors with no atom heavier than tellurium, r²SCAN's split-off energies were typically 5% under the measured ones (in Carrier and Wei, arXiv:cond-mat/0403409), while its gaps are usually too narrow, and its spin splittings have had only one test against measurement (Sakano et al., arXiv:1205.3005)."}, "notes": ["The bands, and so the gap, were made self-consistent with spin–orbit coupling, with no atom moved.", "Coordinates of k are in the reciprocal axes of the conventional cell.", "The remaining notes are on the crystal's structure and ground state.", "The gap in r²SCAN is typically 20 to 30% too narrow, by our tests."], "structure": {"cell": {"a": 11.539, "b": 3.87, "c": 4.136, "beta": 93.16}, "sites": [["Nb", "2a", 0, 0, 0], ["Sb", "2a", 0.2919, 0, 0.6607], ["O", "2a", -0.0001, 0, 0.4308], ["O", "2a", 0.1609, 0, 0.9525], ["O", "2a", 0.4581, 0, 0.9196], ["O", "2a", 0.8236, 0, 0.8555]], "relaxed_in": "r²SCAN", "starting_structure": "a calculated one from the Alexandria database"}, "values": {"r²SCAN_gap_without_the_coupling_eV": 2.74, "r²SCAN_gap_with_the_coupling_eV": 2.74, "valence_top_at": "near k = (0.87, 0.02, −0.5)", "conduction_bottom_at": "Γ", "valence_spin_splitting_meV": 3, "valence_spin_splitting_coefficient_α_eV_Å": "under 0.05", "conduction_spin_splitting_meV": 0, "conduction_spin_splitting_coefficient_α_eV_Å": "under 0.05"}, "measured": ["Measured on SbNbO4 (Pna21): band gap 3.1 eV (powder).", "Measured on SbNbO4 (Pna21): band gap 3.12 eV (powder)."], "ground_state": {"method": "r²SCAN", "program": "dft", "energy_above_hull_meV_per_atom": 66, "magnetic_order": "none"}, "notes_on_the_results": {"notes": ["Without the coupling, neither edge is a threefold level that lies clear of the other bands, so no split-off energy is given.", "Spins at the valence edge: the band's two branches lie 2.9 meV apart. The edge lies 0.074 Å⁻¹ from the zone-boundary point k = (1, 0, −0.5), where time reversal makes them meet, and under 1 meV higher than the band there. Near that point they have no splitting that is linear in k, or one with a coefficient under 0.05 eV Å. The fit gives about 0.030, which is too small to be resolved here.", "Spins at the conduction edge: the band's two branches lie within 1 meV of each other. Near Γ they have no splitting that is linear in k, or one with a coefficient under 0.05 eV Å. The fit gives about 0.022, which is too small to be resolved here.", "The remaining notes are on the crystal's structure and ground state.", "The crystal lies 66 meV per atom above another structure of this formula, a measured one (COD 1530606) in space group Pna2_1."]}, "run_times": {"this_property": ["r²SCAN+SOC single point with band energies (6 atoms, 100 k-points, with a search for the band edges over many further k-points): 11 s on 16 vCPUs (AMD EPYC)."]}}